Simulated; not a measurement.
{"formula": "GdAg2Si2", "space_group": "I4/mmm", "property": "relaxed structure and formation energy", "method": {"name": "r²SCAN", "program": "dft", "known_error": "On alloys and other crystals with few anions or none in our tests, it missed measured formation enthalpies by 0.05 eV per atom and volumes by 1.5% on average. Its competing phases and elements may have used one too. Put on one zero, their energies agreed within 0.13 meV per atom in nine of ten, but about one magnetic run in fifty ended in another state."}, "notes": ["A learned potential took the relaxation's first steps, and DFT finished it. No distortion of lower symmetry was looked for, except any that an order of spins or orbitals brings, so the crystal may be unstable against one.", "The hull is built from a list of measured and predicted phases of these elements, in the same method. Most of those were relaxed by a learned potential and then loosely by DFT, which in a few left the potential's cell as it was.", "In our tests the cohesive energies of 22 transition metals missed by 0.4 eV per atom on average, and a compound carries its elements' errors in proportion.", "The states at the Fermi level are averaged over about 0.1 eV.", "The formation energy is relative to ferromagnetic hcp Gd, fcc Ag and diamond Si.", "Our list of phases has no other structure of this formula, so none was compared.", "r²SCAN can choose the wrong magnetic order in a metal."], "values": {"formation_energy_eV_per_atom": -0.414, "energy_above_hull_meV_per_atom": 0, "cohesive_energy_eV_per_atom": 4.23, "band_gap_eV": 0.0, "states_at_fermi_level_per_eV_per_atom": 0.2, "unenhanced_sommerfeld_coefficient_mJ_per_K2_per_mol_of_atoms": 0.47, "density_g_per_cm3": 7.68, "volume_Å3_per_atom": 18.57, "magnetic_order": "antiferromagnetic", "kind_of_order_is_decided_in_this_method": true, "net_moment_μB_per_formula_unit": 0.0, "dimensions_of_bonding": 3, "is_polar": false, "nearest_neighbours_Å": {"Si–Si": 2.29, "Ag–Si": 2.59, "Gd–Si": 3.16}, "neighbours": {"Gd": "8 Si at 3.16 Å and 8 Ag at 3.39 Å", "Ag": "4 Si at 2.59 Å, 4 Ag at 2.94 Å and 4 Gd at 3.39 Å", "Si": "1 Si at 2.29 Å, 4 Ag at 2.59 Å and 4 Gd at 3.16 Å"}, "lowest_mixture_of_other_formulas": [{"formula": "GdAgSi2", "space_group": "Cmcm", "share_of_atoms": 0.8, "formation_energy_eV_per_atom": -0.493, "structure_is_by_analogy": true}, {"formula": "Ag", "share_of_atoms": 0.2}], "energy_above_that_mixture_meV_per_atom": -20}, "structure": {"cell": {"a": 4.16, "c": 10.731}, "sites": [["Gd", "2a", 0, 0, 0], ["Ag", "4d", 0, 0.5, 0.25], ["Si", "4e", 0, 0, 0.3932]], "relaxed_in": "r²SCAN", "before_relaxation": {"source": "a calculated one from the Materials Project", "space_group": "I4/mmm", "cell": {"a": 4.168, "c": 10.69}, "sites": [["Gd", "2a", 0, 0, 0], ["Ag", "4d", 0, 0.5, 0.25], ["Si", "4e", 0, 0, 0.3929]]}}, "measured": ["Measured at an unlisted temperature: a = 4.151 Å and c = 10.709 Å (Journal of the Less-Common Metals 66, 17, 1979; COD 1509806). The relaxed volume is 0.6% larger. Only the cell is compared, since that entry's coordinates are uncertain.", "The measured magnetic order is antiferromagnetic, at 4.5 K, from the magnetisation curve, on a polycrystal (Mallik and Sampathkumaran, arXiv:cond-mat/9812365, 1998).", "The measured Néel temperature is about 17 K, by heat capacity and susceptibility, on a polycrystal (Mallik and Sampathkumaran, arXiv:cond-mat/9812365, 1998).", "A real order can be non-collinear, or repeat over a longer distance than any of the few arrangements that are calculated."], "notes_on_the_results": {"notes": ["The relaxed crystal is itself among the listed phases, one from the Materials Project, and the Materials Project or the COD lists a sample in its space group.", "Its electrons could fill whole bands, but these overlap the next by at least 1.97 eV."]}, "run_times": {"relaxation_and_ground_state": ["r²SCAN single point, 7 runs (spin-polarised): from 8 s (5 atoms, 128 k-points) to 25 s (10 atoms, 256 k-points, light settings) on 4 vCPUs (AMD EPYC), summing to 1.8 min.", "r²SCAN single point, 2 runs (10 atoms, spin-polarised): 14 s (288 k-points, light settings) and 18 s (576 k-points) on 16 vCPUs (AMD EPYC).", "r²SCAN relaxation (5 atoms, 400 k-points, spin-polarised, 5 steps): 20 s on 4 vCPUs (AMD EPYC).", "r²SCAN single point with band energies (10 atoms, 576 k-points, bands at 314 k-points, spin-polarised): 30 s on 16 vCPUs (AMD EPYC).", "Together these used 25 vCPU-minutes."]}}